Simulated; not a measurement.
{"formula": "Y2GaSe", "space_group": "Cmcm", "property": "relaxed structure and formation energy", "method": {"name": "r²SCAN", "program": "dft", "known_error": "On compounds other than oxides and halides in our tests, it missed measured formation enthalpies by 0.06 eV per atom and volumes by 1.6% on average. Its competing phases and elements may have used one too. Put on one zero, their energies agreed within 0.13 meV per atom in nine of ten, but about one magnetic run in fifty ended in another state."}, "notes": ["A learned potential took the relaxation's first steps, and DFT finished it. No distortion of lower symmetry was looked for, except any that an order of spins or orbitals brings, so the crystal may be unstable against one.", "The hull is built from a list of measured and predicted phases of these elements, in the same method. Most of those were relaxed by a learned potential and then loosely by DFT, which in a few left the potential's cell as it was.", "In our tests the cohesive energies of 22 transition metals missed by 0.4 eV per atom on average, and a compound carries its elements' errors in proportion.", "The states at the Fermi level are averaged over about 0.1 eV.", "A label such as Y1 counts that element's sites, in the structure's order.", "The formation energy is relative to hcp Y (ferromagnetic in r²SCAN, unlike the real metal; the moments lower that metal by about 40 meV per Y atom), α-Ga and trigonal Se.", "Our list of phases has no other structure of this formula, so none was compared."], "values": {"formation_energy_eV_per_atom": -1.439, "energy_above_hull_meV_per_atom": 0, "cohesive_energy_eV_per_atom": 4.84, "band_gap_eV": 0.0, "states_at_fermi_level_per_eV_per_atom": 0.39, "unenhanced_sommerfeld_coefficient_mJ_per_K2_per_mol_of_atoms": 0.91, "density_g_per_cm3": 5.68, "volume_Å3_per_atom": 23.86, "magnetic_order": "none", "dimensions_of_bonding": 3, "is_polar": false, "nearest_neighbours_Å": {"Ga–Ga": 2.67, "Y–Se": 2.83}, "neighbours": {"Y1": "1 Se at 2.83 Å, 6 Ga (4 at 2.99 and 2 at 3.15 Å) and 2 Y at 3.55 Å", "Y2": "5 Se (1 at 2.89 and 4 at 2.95 Å) and 1 Ga at 3.09 Å", "Ga": "2 Ga at 2.67 Å (99° apart) and 7 Y (4 at 2.99, 1 at 3.09 and 2 at 3.15 Å)", "Se": "6 Y (1 at 2.83, 1 at 2.89 and 4 at 2.95 Å) [SeY₆ octahedron, angles 84 to 96°]"}, "lowest_mixture_of_other_formulas": [{"formula": "Y3GaSe2", "space_group": "Immm", "share_of_atoms": 0.75, "formation_energy_eV_per_atom": -1.655, "structure_is_from": "Alexandria"}, {"formula": "YGa", "space_group": "Cmcm", "share_of_atoms": 0.25, "formation_energy_eV_per_atom": -0.764, "structure_is_from": "the Materials Project"}], "energy_above_that_mixture_meV_per_atom": -7}, "structure": {"cell": {"a": 4.238, "b": 22.294, "c": 4.04}, "sites": [["Y", "4c", 0, 0.0654, 0.25], ["Y", "4c", 0, 0.3224, 0.25], ["Ga", "4c", 0, 0.461, 0.25], ["Se", "4c", 0, 0.1926, 0.25]], "relaxed_in": "r²SCAN", "before_relaxation": {"source": "a calculated one from the Alexandria database", "space_group": "Cmcm", "cell": {"a": 4.253, "b": 22.397, "c": 4.049}, "sites": [["Y", "4c", 0, 0.0658, 0.25], ["Y", "4c", 0, 0.3222, 0.25], ["Ga", "4c", 0, 0.4604, 0.25], ["Se", "4c", 0, 0.1928, 0.25]]}}, "notes_on_the_results": {"notes": ["Through its 1 Se, Y1 shares corners with 5 Y (Y–Se–Y 84 to 180°). Through its 5 Se, Y2 shares edges with 8 Y, and corners with 9 Y (Y–Se–Y 84 to 180°). That count leaves out Ga.", "The relaxed crystal is itself among the listed phases, one from Alexandria.", "No lower state came from starting with parallel spins."]}, "run_times": {"relaxation_and_ground_state": ["The learned potential PET-MAD, first guess at the structure, which DFT may not use (8 atoms): 11 s on 4 vCPUs (AMD EPYC).", "r²SCAN single point, 5 runs (8 atoms): from 9 s (42 k-points, spin-polarised) to 27 s (243 k-points, spin-polarised, light settings) on 4 vCPUs, summing to 83 s.", "r²SCAN relaxation (8 atoms, 243 k-points, 5 steps): 26 s on 4 vCPUs (Intel Xeon Platinum 8259CL).", "r²SCAN single point with band energies (8 atoms, 270 k-points, bands at 194 k-points): 9 s on 16 vCPUs (AMD EPYC).", "Together these used 10 vCPU-minutes."]}}